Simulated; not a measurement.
{"formula": "YPdBi", "space_group": "F-43m", "property": "point defect", "of": {"defect": "O on Bi's site"}, "method": {"name": "r²SCAN supercell at one k-point, searched from several starting structures in PBEsol, corrected for its size, and set against HSE06's band edges", "program": "VASP 6.6.1, with our DFT code for the band edges and the permittivity, and pydefect 0.10.1 for the correction", "known_error": "Twenty donors' levels were 0.15 eV from measured ones on average, but the seven deeper than 0.1 eV were 0.4 off and the worst 1.4; formation energies were 0.5 eV off for Schottky and Frenkel pairs, nearly all in halides, and a like calculation of neutral oxygen vacancies was 0.8 eV off."}, "notes": ["This method can miss carriers that trap themselves on low-spin Co in its oxides, so it may miss one on Pd here, and a shallow level may in truth be deep.", "O₂ is taken as no richer than at 1000 K and 1 bar, and all else is at 0 K.", "Only the nearest neighbours are listed, so longer bonds may be left out.", "The remaining notes are on the crystal's structure and ground state.", "The ground state's two gaps alone don't show whether spin–orbit coupling has inverted the bands.", "Without spin–orbit coupling, the gap in r²SCAN of a compound of Pb, Bi or Po can be far wider than the real one, as it is in PbTe and Bi₂Te₃.", "With spin–orbit coupling a gap in r²SCAN is usually too narrow, unless the bands are inverted, so it needn't be nearer the real one than the gap without."], "caution": "Some of these results are doubtful; see the notes after them.", "values": {"host_band_gap_eV": 0.3, "stable_charges": null, "transition_levels": [{"charges": "0/-1", "above_valence_band_eV": null, "below_conduction_band_eV": null}], "formation_energy_with_fermi_level_at_valence_band_top_eV": {"0": null, "-1": 4.2}, "formation_energy_with_fermi_level_in_mid_gap_eV": null, "growth_for_these_energies": {"favours_the_defect": "most", "chemical_potentials_from_elements_at_0_K_eV": {"O": -4.75, "Bi": -0.27}, "in_equilibrium_with": ["solid YPd₃ from the Materials Project", "solid Y₂O₃ from the Materials Project"]}}, "structure": {"cell": {"a": 6.686}, "sites": [["Y", "4a", 0, 0, 0], ["Pd", "4c", 0.25, 0.25, 0.25], ["Bi", "4b", 0.5, 0.5, 0.5]], "relaxed_in": "r²SCAN", "starting_structure": "a calculated one from the Materials Project"}, "ground_state": {"method": "r²SCAN", "program": "our DFT code", "energy_above_hull_meV_per_atom": 0, "magnetic_order": "none"}, "notes_on_the_results": {"notes": ["Charges from +1 to −1 were calculated, in a supercell of 48 atoms whose images lie 11.6 Å apart. There, at one mean-value k-point, away from Γ, VASP relaxed nine defect structures with PBEsol, and then, with r²SCAN, the best at each charge that the defect held. A relaxation stops, often at its first step in the second functional, once it is predicted to gain under 4 meV more in the first or 8 meV in the second, and that gain is counted. One that runs out of steps may have up to 50 meV left. The size correction (after Kumagai and Oba) uses a static permittivity of 19.9, from our DFT code's perturbation theory with r²SCAN. That functional gives this crystal a direct gap of only 0.18 eV, so the permittivity is a rough one, from a coarse k-mesh that avoids the points of high symmetry.", "Aligned by the mean electrostatic potential, HSE06's valence-band top lies 0.10 eV below r²SCAN's, and its conduction-band bottom 0.04 eV above r²SCAN's, whose gap is 0.17 eV with the supercell's settings. These values leave out spin–orbit coupling, which narrows the ground state's gap by 0.12 eV. Unless it is said below, a deep level stays put while those edges move, so its depth changes by that edge's shift.", "At a charge of −1, it has 3 Y at 2.18 Å and 1 Pd at 3.09 Å, where Bi had 4 Pd at 2.90 Å and 6 Y at 3.34 Å (of which 3 Y are now 4.56 to 4.63 Å away and 3 Pd are now 3.19 to 4.65 Å away), and lies 1.8 Å off the site.", "By a count of its electrons it could be a donor, but no run at a positive charge gave a state that is counted. r²SCAN's valence band lies above HSE06's, and may cover a donor level. So any level near that band may be wrong, and a positive charge may be stable. The hole at a charge of 0 may then be deep, so that charge's energy and levels aren't settled. That charge may be the lowest in mid-gap, so the energy there isn't settled.", "These numbers aren't settled, and are only for information. The charges that came out stable are 0 and −1. With the Fermi level at the valence-band top, the formation energy came out at 4.19 eV at a charge of 0. Counted from the valence-band top, the runs put the level (0/−1) at 0.01 eV. In mid-gap the formation energy came out at 4.05 eV."]}, "run_times": {"this_property": ["Our DFT code, r²SCAN single point (3 atoms, 5×5×5 k-mesh): 5 s on 4 vCPUs (AMD EPYC).", "Our DFT code, HSE06 single point with band energies, 4 runs (3 atoms, 6×6×6 k-mesh): from 14 s (bands at 1 k-point) to 19 s (bands at 2 k-points) on 16 vCPUs (AMD EPYC), summing to 68 s.", "Our DFT code, r²SCAN single point with band energies (3 atoms, 6×6×6 k-mesh, bands at 4 k-points): 6 s on 4 vCPUs (AMD EPYC).", "Our DFT code, r²SCAN DFPT permittivity and Born charges with their ground state (3 atoms, 5×5×5 k-mesh): 35 s on 4 vCPUs (AMD EPYC).", "Our DFT code, r²SCAN DFPT Γ-point phonons with their ground state (3 atoms, 5×5×5 k-mesh): 47 s on 4 vCPUs (AMD EPYC).", "pydefect, finite-size charge corrections, 8 runs: 2 s each on 4 vCPUs (Intel Xeon), summing to 16 s.", "Its runs, timed or not, include those on the perfect crystal, and any on an element, but not those behind its hull of competing phases."]}}